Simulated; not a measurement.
{"formula": "RhZn", "space_group": "Pm-3m", "property": "plasma frequency and Fermi velocity", "method": {"name": "r²SCAN", "program": "The DFT code and BoltzTraP2 26.3.1", "known_error": "In our tests on 28 metals, its plasma frequencies missed the measured ones by 13% in the median and were mostly too high, most of all in the magnets Fe and FeSn, at 1.7 and 2.6 times the measured."}, "notes": ["BoltzTraP2 interpolated the bands from 280 irreducible k-points. The sums over the Fermi surface are at 300 K, without spin–orbit coupling. The plasma frequency is Drude's, unscreened. All electrons are taken to have one mean free path λ, which isn't calculated. Correlations that make electrons heavier are left out."], "structure": {"cell": {"a": 2.985}, "sites": [["Rh", "1a", 0, 0, 0], ["Zn", "1b", 0.5, 0.5, 0.5]], "relaxed_in": "r²SCAN", "starting_structure": "a calculated one from the Materials Project"}, "values": {"plasma_frequency_eV": 7.38, "rms_fermi_velocity_1e5_m_per_s": 7.89, "resistivity_times_mean_free_path_1e-16_ohm_m2": 7.34}, "ground_state": {"method": "r²SCAN", "program": "dft", "energy_above_hull_meV_per_atom": 0, "magnetic_order": "none"}, "run_times": {"this_property": ["r²SCAN single point with band energies, 3 runs (2 atoms, 13×13×13 k-mesh): from 3 s (bands at 110 k-points) to 4 s (bands at 280 k-points) on 4 vCPUs, summing to 10 s.", "BoltzTraP2, band interpolation and Boltzmann transport, 2 runs (2 atoms, 3 bands): 10 s (110 irreducible k-points) and 12 s (280 irreducible k-points) on 4 vCPUs (Intel Xeon).", "Together these used 2.1 vCPU-minutes."]}}